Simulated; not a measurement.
{"formula": "C4H6ClLiN2", "space_group": "Pca2_1", "property": "electric field gradients and quadrupole couplings", "method": {"name": "r²SCAN+rVV10", "program": "dft", "known_error": "In our tests on 74 crystals, 83 quadrupole couplings of various elements lay typically 10% from the measured ones, and within 25% four times in five, though small ones can be far off."}, "notes": ["The gradients are for atoms at rest. Vzz is the tensor's principal value of largest size. A coupling is the size of eQVzz/h, for the isotope's tabulated quadrupole moment Q (Stone, IAEA, INDC(NDS)-0833, 2021). A site's number counts its element's sites in the structure's order.", "Our tests had no ²H, and no ¹⁴N in a molecule. Where water or a CH₃, NH₃ or NH₄ group turns, a measured coupling is an average, and can be far smaller.", "The remaining notes are on the crystal's structure and ground state.", "The gap in r²SCAN+rVV10 is typically 20 to 30% too narrow, by our tests."], "caution": "Some of these results are doubtful; see the notes after them.", "values": {"sites": {"Li": {"Vzz_1e21_V_per_m2": 0.028, "asymmetry": 0.29, "isotope": "7Li", "quadrupole_coupling_size_MHz": 0.027, "highest_NQR_line_MHz": 0.014}, "C1": {"Vzz_1e21_V_per_m2": 2.3, "asymmetry": 0.08}, "C2": {"Vzz_1e21_V_per_m2": -4.33, "asymmetry": 0.01}, "C3": {"Vzz_1e21_V_per_m2": 2.23, "asymmetry": 0.16}, "C4": {"Vzz_1e21_V_per_m2": -4.31, "asymmetry": 0.0}, "N1": {"Vzz_1e21_V_per_m2": -6.91, "asymmetry": 0.01, "isotope": "14N", "quadrupole_coupling_size_MHz": 3.42, "highest_NQR_line_MHz": 2.57}, "N2": {"Vzz_1e21_V_per_m2": -6.82, "asymmetry": 0.03, "isotope": "14N", "quadrupole_coupling_size_MHz": 3.37, "highest_NQR_line_MHz": 2.56}, "H1": {"Vzz_1e21_V_per_m2": 2.57, "asymmetry": 0.06, "isotope": "2H", "quadrupole_coupling_size_MHz": 0.177, "highest_NQR_line_MHz": 0.135}, "H2": {"Vzz_1e21_V_per_m2": 2.64, "asymmetry": 0.04, "isotope": "2H", "quadrupole_coupling_size_MHz": 0.182, "highest_NQR_line_MHz": 0.139}, "H3": {"Vzz_1e21_V_per_m2": 2.67, "asymmetry": 0.04, "isotope": "2H", "quadrupole_coupling_size_MHz": 0.185, "highest_NQR_line_MHz": 0.14}, "H4": {"Vzz_1e21_V_per_m2": 2.82, "asymmetry": 0.06, "isotope": "2H", "quadrupole_coupling_size_MHz": 0.195, "highest_NQR_line_MHz": 0.149}, "H5": {"Vzz_1e21_V_per_m2": 2.58, "asymmetry": 0.04, "isotope": "2H", "quadrupole_coupling_size_MHz": 0.178, "highest_NQR_line_MHz": 0.136}, "H6": {"Vzz_1e21_V_per_m2": 2.75, "asymmetry": 0.04, "isotope": "2H", "quadrupole_coupling_size_MHz": 0.19, "highest_NQR_line_MHz": 0.145}, "Cl": {"Vzz_1e21_V_per_m2": -2.21, "asymmetry": 0.92, "Vzz_axis": "at 71° to its shortest bond (to Li)", "isotope": "35Cl", "quadrupole_coupling_size_MHz": 4.36, "highest_NQR_line_MHz": 2.47}}}, "structure": {"cell": {"a": 7.314, "b": 12.558, "c": 7.405}, "sites": [["Li", "4a", 0.0927, 0.2463, 0], ["C", "4a", 0.0432, 0.8801, 0.0411], ["C", "4a", 0.0481, 0.9942, 0.0242], ["C", "4a", 0.0826, 0.5476, 0.0289], ["C", "4a", 0.2288, 0.6219, -0.0008], ["N", "4a", 0.0535, 0.0856, 1.0103], ["N", "4a", 0.1517, 0.6804, 0.4777], ["H", "4a", -0.0303, 0.5884, 0.097], ["H", "4a", 0.0009, 0.8435, 0.9137], ["H", "4a", 0.0552, 0.1436, 0.6446], ["H", "4a", 0.0343, 0.5173, 0.8995], ["H", "4a", 0.1321, 0.4806, 0.1101], ["H", "4a", 0.1786, 0.8507, 0.0776], ["Cl", "4a", 0.22, 0.3035, 0.2688]], "relaxed_in": "r²SCAN+rVV10", "starting_structure": "a measured one from the Crystallography Open Database"}, "ground_state": {"method": "r²SCAN+rVV10", "program": "dft", "energy_above_hull_meV_per_atom": 210, "magnetic_order": "none"}, "notes_on_the_results": {"notes": ["By Löwdin's projections, Cl's p orbital along the axis of Vzz holds 1.95 electrons, and the two across it 1.92 each on average. These counts move charge from anions to cations, so they compare only between sites with like neighbours, and to about 0.03 electron. In our tests an imbalance of under 0.2 electron followed the gradient poorly.", "Where the asymmetry is near 1, Vzz's sign and axis say little.", "The remaining notes are on the crystal's structure and ground state.", "Its volume ends 8% smaller than in the measured structure from which it began. The calculation leaves out thermal and zero-point expansion."]}, "run_times": {"this_property": ["r²SCAN+rVV10 single point with electric field gradients (56 atoms, 75 k-points): 22 s on 16 vCPUs (AMD EPYC).", "r²SCAN+rVV10 single point (56 atoms, 75 k-points): 33 s on 16 vCPUs (AMD EPYC).", "Together these used 15 vCPU-minutes."]}}